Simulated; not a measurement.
{"formula": "La3ONS2", "space_group": "C2/m", "property": "point defect", "of": {"defect": "O vacancy"}, "method": {"name": "HSE06 supercell at one k-point, with the atoms held where r²SCAN left them after a search in PBEsol, and corrected for its size", "program": "VASP 6.6.1, with our DFT code for the band gap and the permittivities, and pydefect 0.10.1 for the correction", "known_error": "Seven anion vacancies' levels were 0.5 eV from measured ones on average."}, "notes": ["Charges from +2 to 0 were calculated, in a supercell of 56 atoms whose images lie 10.0 Å apart. There, at one mean-value k-point, away from Γ, VASP relaxed five defect structures with PBEsol, and then, with r²SCAN, the best at each charge that the defect held. A relaxation stops, often at its first step in the second functional, once it is predicted to gain under 4 meV more in the first or 8 meV in the second, and that gain is counted. One that runs out of steps may have up to 50 meV left. The size correction (after Kumagai and Oba) uses a static permittivity of 15.0 to 19.7 by axis.", "The remaining notes are on the crystal's structure and ground state.", "The gap in r²SCAN is typically 20 to 30% too narrow, by our tests."], "caution": "Some of these results are doubtful; see the notes after them.", "structure": {"cell": {"a": 15.88, "b": 4.091, "c": 10.07, "beta": 97.78}, "sites": [["La", "4i", 0.0447, 0, 0.2696], ["La", "4i", 0.2014, 0, 0.6706], ["La", "4i", 0.3854, 0, 0.0481], ["O", "4i", 0.4663, 0, 0.8565], ["N", "4i", 0.1013, 0, 0.8105], ["S", "4i", 0.2108, 0, 0.1552], ["S", "4i", 0.369, 0, 0.5235]], "relaxed_in": "r²SCAN", "starting_structure": "a calculated one, made by putting other elements into a structure from the Materials Project or the Crystallography Open Database and relaxing it with the learned potential PET-OMat"}, "values": {"host_band_gap_eV": 2.93, "stable_charges": [2, 1, 0], "further_charges_may_be_stable": true, "transition_levels": [{"charges": "+2/+1", "above_valence_band_eV": 2.01, "below_conduction_band_eV": 0.92}, {"charges": "+1/0", "above_valence_band_eV": null, "below_conduction_band_eV": null}]}, "ground_state": {"method": "r²SCAN", "program": "our DFT code", "energy_above_hull_meV_per_atom": 4, "magnetic_order": "none"}, "notes_on_the_results": {"notes": ["VASP then ran HSE06 on three of the defect's structures and on the perfect cell, with the atoms held. Those are the states that were stable in r²SCAN or might become so, and the hybrid hasn't tested any other charge. The valence-band top is the perfect cell's highest level, moved by r²SCAN's step from its k-point to the true top, and the gap of 2.9 eV is HSE06's by our DFT code.", "A carrier that is widely spread in r²SCAN isn't shown to be localised in the hybrid. In so small a cell its exchange with itself and the size correction then make its level too deep, so that isn't settled.", "As the Fermi level rises through the gap, the defect's charge goes from +2 to +1, then 0. (+2/+1) lies 2.01 eV above the valence-band top and 0.92 eV below the conduction-band bottom. (+1/0) isn't settled, and came out 2.86 eV above the valence-band top and 0.07 eV below the conduction-band bottom. No negative state was found to be stable in the gap.", "Counting from the valence-band top, the study from r²SCAN's energies, in the same gap, has (+2/+1) at 2.01 eV; (+1/0) not settled.", "At a charge of +2, its 4 nearest La (at first 2.40 to 2.46 Å away) move about 0.25 Å outwards. At a charge of +1, with one unpaired electron and 82% of the atoms' spin on four La, its 4 nearest La (at first 2.40 to 2.46 Å away) move about 0.15 Å outwards. At a charge of 0, its 4 nearest La (at first 2.40 to 2.46 Å away) move about 0.15 Å outwards.", "Much of the conduction-band bottom lies on La, whose 4f levels r²SCAN misplaces, so the defect's levels are less sure than usual. No run was made at a negative charge, since the search stops where PBEsol shows no level of the defect's own for more electrons, so such a state isn't ruled out.", "HSE06 often makes so wide a gap too narrow, by a few tenths of an eV or, in the widest, by over 2 eV, so levels may lie further from one edge or both than is given, and one just inside the true gap may be missed."]}, "run_times": {"this_property": ["Our DFT code, r²SCAN single point (14 atoms, 36 k-points): 15 s on 4 vCPUs (Intel Xeon).", "Our DFT code, HSE06 single point with band energies (14 atoms, 36 k-points, bands at 3 k-points): 3.4 min on 16 vCPUs (Intel Xeon).", "Our DFT code, r²SCAN single point with band energies (14 atoms, 60 k-points, bands at 4 k-points): 25 s on 4 vCPUs (Intel Xeon).", "Our DFT code, r²SCAN DFPT Γ-point phonons, permittivity and Born charges with their ground state (14 atoms, 60 k-points, further k-points of its own for the field's response): 52 s on 16 vCPUs (AMD EPYC).", "pydefect, finite-size charge corrections, 7 runs: 2 s each on 4 vCPUs, summing to 14 s.", "Its runs, timed or not, include those on the perfect crystal, and the semilocal search for the defect's structures."]}}